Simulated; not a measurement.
{"material": "amorphous SiO₂/largely crystalline HfO₂ with an oxide layer of 50% P and 50% V, at 10.9×10¹⁴ cations/cm²", "family": "thinner and thicker dipole layers between amorphous silica and largely crystalline hafnia", "design": {"dopant": "P", "codopant": "V", "share": 50, "cations": 12}, "added_cations_1e14_per_cm2": {"P": 5.44, "V": 5.44}, "method": "Learned potentials made this structure. NEP89 quenched the two films, and PET-MAD relaxed them, and then, with every mass set to 25 u, melted the middle of the stack at 5000 K, held it at 3200 K for 4.5 ps, cooled it to 1400 K in 9 ps and then to 100 K, and relaxed it. r²SCAN at 500 eV (PAW, Γ point, dipole correction) then relaxed it for up to 12 steps, towards 0.12 eV/Å. Atoms tagged 0 stayed where the potentials put them, and those tagged 2 moved as one body. The undoped stacks' and crystalline oxides' values were calculated beforehand in the DFT code, with the same PAW files. A threshold shift is the vacuum step of a blank, which is the same stack with a layer of HfO₂, less this stack's. In trials with P alone, at eight cations a cell, no chain of bonds joined the silica to the hafnia in 3 of 16 cells. The shift of such a cell is that of two separate faces with the oxide between them, and not of a bonded gate stack. The blank's layer has as many cations as this one. What HSE06 adds to the blank is taken from a blank with eight. No cell was tested for whether bonds still join the silica to the hafnia.", "check_against_measurements": "At this dose the method failed its check. With La, Al and Y, mean shifts from the blank were 0.37 V off, where predicting no shift gives 0.29, though the three came out in the measured order. From the stack with no layer, which wasn't the check's zero, they were 0.20 V off. The measured values were interpolated or scaled from other doses, and the other elements and quantities are unchecked at this one. No measured shift was compared for P. No measured shift was compared for V.", "limits": "There is no silicon channel, gate metal or fixed charge, and the layer was put at the interface by hand. The potentials have no explicit long-range electrostatics. PET-MAD's energies favour large dipoles more than r²SCAN's do, so it probably exaggerates differences between layers. The slab's free faces can set its gap. The melt's height is fixed by an assumed volume for each oxide, which the added thickness mostly repeats.", "note": "This is one small glass. Its step scatters from glass to glass by 0.6 to 1.2 V, depending on the layer, so only the mean of many is a prediction. A state's shares are as the DFT code divides it among the atoms, and another division would give other shares.", "zero_of_the_shifts": "The blank only adds HfO₂ to HfO₂, which should shift nothing, yet its vacuum step lies 0.41 ± 0.05 V from that of the stack with no layer, for an unknown cause. So the zero of these shifts is unsure by about that much, and those from the blank were mostly more negative than the measured ones.", "r2SCAN": {"vacuum_step_hafnia_less_silica_eV": -0.431, "slab_gap_eV": 1.16, "highest_filled_state_shares": {"Si": 0.0, "O": 0.94, "Hf": 0.06, "V": 0.0, "P": 0.0}, "lowest_empty_state_shares": {"Si": 0.01, "O": 0.2, "Hf": 0.0, "V": 0.78, "P": 0.0}, "threshold_shift_V": -1.481, "largest_force_left_eV_per_angstrom": 0.53, "dopants": {"P": {"effective_coordination_number": 3.92, "oxygen_bond_angstrom": 1.534, "share_of_its_oxygens_on_Si": 0.22, "share_of_its_oxygens_on_Hf": 0.35}, "V": {"effective_coordination_number": 3.78, "oxygen_bond_angstrom": 1.724, "share_of_its_oxygens_on_Si": 0.05, "share_of_its_oxygens_on_Hf": 0.32}}, "Si_O_Si_bridges": 45, "oxygens_on_one_Si": 6, "O_O_bonds": 0}, "structure_from_the_learned_potentials": {"cell_angstrom": [10.5, 10.5, 32.0], "elements": "Si O Si O O O O O O Si O O O O Si Si O Si O Si O O O O Si O Si Si O O Si O O Si Si Si O O O Si O Si O O O Si Si Si Si O O O O O O O O O O O Si Si O O Si O O Si O O O O O O O Hf Hf O O Hf O O O Hf O O Hf O Hf O O Hf O Hf O O Hf Hf O O Hf O O Hf O O O O Hf Hf Hf O O O O O Hf O Hf O O O O O O O O Hf Hf O O O Hf Hf Hf O O O O O O Hf Hf O O O V P O V O V P P P O P O P O V O O O O O O O O O O O O O V O O O O O O O O O O V", "tags": "000101000011010100011110011110011111011001010010000110010001110111100011112121111121212121212111112212112121222211122122222112111221221212221222111111111111111111111111111111111111111111", "positions_angstrom": [[9.522, 5.212, 6.45], [1.116, 10.161, 7.66], [8.882, 2.516, 6.443], [1.919, 9.351, 11.602], [2.77, 6.05, 5.617], [7.972, 3.704, 12.491], [8.828, 3.955, 5.666], [6.67, 3.954, 9.016], [2.35, 8.626, 5.735], [1.227, 9.735, 6.071], [2.245, 6.423, 12.281], [10.49, 5.184, 12.092], [7.623, 1.512, 6.176], [4.58, 8.263, 10.149], [9.323, 7.994, 6.39], [3.332, 4.54, 9.222], [2.025, 3.406, 5.355], [4.542, 7.228, 8.9], [2.175, 1.933, 7.406], [2.825, 0.13, 11.091], [10.326, 0.292, 12.002], [0.576, 1.547, 9.589], [2.111, 1.47, 11.676], [5.944, 7.46, 8.082], [6.15, 8.318, 6.702], [4.254, 10.296, 11.734], [1.162, 5.824, 11.18], [9.914, 7.911, 9.482], [2.877, 0.309, 9.484], [8.635, 5.38, 7.818], [1.447, 2.0, 5.948], [7.935, 0.097, 10.827], [6.155, 2.372, 10.99], [7.491, 10.186, 12.337], [9.346, 4.088, 11.702], [0.534, 1.537, 11.226], [1.71, 0.561, 5.228], [4.166, 3.174, 9.528], [6.364, 9.06, 12.112], [3.375, 7.465, 6.186], [9.518, 6.581, 5.607], [6.791, 2.578, 12.472], [7.717, 8.217, 6.282], [4.357, 5.762, 9.525], [3.365, 7.484, 7.811], [2.111, 4.739, 6.331], [0.728, 9.64, 12.681], [8.258, 4.146, 8.793], [6.875, 0.624, 7.342], [3.033, 4.495, 7.627], [9.944, 7.774, 7.896], [7.196, 1.11, 13.015], [10.226, 2.761, 11.762], [5.924, 9.937, 6.794], [8.842, 2.826, 8.041], [10.158, 9.522, 9.742], [4.935, 7.755, 5.73], [0.576, 4.932, 6.83], [10.242, 9.147, 5.701], [0.459, 6.948, 10.233], [8.529, 9.766, 9.599], [5.73, 2.708, 9.453], [5.98, 1.523, 8.334], [8.283, 8.126, 9.779], [4.881, 8.794, 11.637], [8.965, 4.447, 10.185], [9.041, 7.556, 14.956], [1.67, 0.915, 8.558], [10.326, 1.927, 6.071], [8.086, 10.448, 8.187], [2.024, 4.808, 10.201], [4.345, 7.644, 12.681], [1.065, 8.775, 22.629], [1.297, 10.32, 14.048], [1.434, 4.656, 26.768], [10.333, 10.368, 22.296], [8.44, 6.1, 25.238], [6.909, 6.458, 21.1], [5.482, 8.01, 19.6], [7.07, 7.71, 22.639], [8.798, 8.798, 22.35], [1.588, 6.217, 23.007], [6.683, 2.265, 24.762], [9.034, 2.957, 22.357], [1.428, 2.212, 26.705], [0.309, 3.862, 22.09], [3.183, 3.508, 26.344], [8.478, 6.33, 23.203], [6.684, 3.515, 26.348], [10.413, 6.392, 20.873], [4.938, 9.906, 26.764], [3.086, 2.133, 22.653], [10.181, 7.508, 24.747], [3.185, 7.486, 22.583], [3.385, 2.762, 14.352], [4.628, 0.916, 22.947], [5.746, 4.728, 21.895], [4.778, 10.202, 21.329], [6.688, 10.235, 24.951], [8.44, 9.912, 26.762], [3.58, 5.315, 16.387], [3.188, 4.979, 24.952], [8.957, 9.162, 17.185], [3.554, 7.744, 19.338], [10.184, 10.234, 24.941], [9.457, 2.587, 18.468], [3.182, 2.258, 24.756], [0.671, 2.541, 15.056], [4.938, 0.849, 25.242], [10.187, 8.761, 26.33], [1.435, 0.846, 25.23], [10.176, 2.262, 24.751], [7.329, 3.859, 22.676], [3.197, 1.048, 20.82], [4.0, 3.777, 22.286], [8.436, 2.22, 26.714], [4.938, 6.097, 25.241], [6.094, 0.64, 20.133], [3.189, 8.76, 26.334], [6.698, 7.513, 24.756], [3.191, 7.506, 24.752], [3.189, 10.231, 24.944], [4.932, 4.658, 26.772], [1.375, 1.008, 23.079], [3.059, 6.382, 20.844], [1.437, 7.464, 26.7], [10.167, 1.598, 20.944], [1.358, 5.1, 20.934], [10.214, 7.248, 22.596], [8.447, 7.469, 26.713], [6.686, 4.985, 24.959], [5.404, 8.847, 22.572], [8.435, 0.853, 25.236], [1.436, 6.092, 25.234], [6.369, 6.221, 19.111], [4.93, 2.215, 26.718], [4.088, 9.45, 15.915], [4.942, 7.465, 26.711], [8.437, 4.663, 26.769], [10.186, 4.979, 24.948], [4.928, 6.307, 23.045], [6.692, 8.762, 26.34], [10.183, 3.509, 26.34], [1.438, 9.906, 26.755], [2.332, 3.34, 20.027], [8.438, 9.412, 13.417], [2.227, 9.57, 15.357], [4.884, 2.787, 14.872], [2.578, 0.748, 16.223], [2.132, 2.406, 15.626], [2.5, 3.645, 16.745], [8.769, 7.655, 16.771], [8.979, 7.919, 13.458], [1.01, 6.429, 17.926], [3.143, 7.0, 13.412], [1.643, 7.653, 18.599], [6.87, 0.838, 18.833], [5.189, 1.499, 15.575], [8.22, 3.299, 18.991], [7.886, 4.69, 18.534], [10.085, 0.821, 19.456], [3.624, 5.938, 14.376], [8.78, 1.033, 23.023], [10.386, 9.848, 20.181], [1.184, 1.13, 18.708], [10.026, 6.656, 17.596], [8.279, 0.319, 19.055], [5.486, 4.681, 19.959], [3.737, 9.744, 18.393], [1.765, 6.196, 16.6], [8.18, 3.156, 20.502], [3.897, 1.808, 18.211], [3.275, 8.888, 21.062], [1.156, 5.222, 18.841], [4.331, 0.147, 17.117], [1.202, 8.997, 16.378], [4.36, 6.285, 17.935], [8.313, 6.932, 12.619], [7.307, 7.082, 17.409], [2.443, 8.081, 14.201], [10.473, 8.224, 12.966], [5.058, 4.028, 15.757], [5.679, 3.075, 13.56], [6.114, 0.165, 17.675], [6.952, 2.367, 18.485], [2.657, 1.869, 19.353]]}, "structure_after_r2SCAN": {"cell_angstrom": [10.5, 10.5, 32.0], "elements": "Si O Si O O O O O O Si O O O O Si Si O Si O Si O O O O Si O Si Si O O Si O O Si Si Si O O O Si O Si O O O Si Si Si Si O O O O O O O O O O O Si Si O O Si O O Si O O O O O O O Hf Hf O O Hf O O O Hf O O Hf O Hf O O Hf O Hf O O Hf Hf O O Hf O O Hf O O O O Hf Hf Hf O O O O O Hf O Hf O O O O O O O O Hf Hf O O O Hf Hf Hf O O O O O O Hf Hf O O O V P O V O V P P P O P O P O V O O O O O O O O O O O O O V O O O O O O O O O O V", "tags": "000101000011010100011110011110011111011001010010000110010001110111100011112121111121212121212111112212112121222211122122222112111221221212221222111111111111111111111111111111111111111111", "positions_angstrom": [[9.522, 5.212, 6.45], [1.116, 10.161, 7.66], [8.882, 2.516, 6.443], [1.914, 9.359, 11.5], [2.77, 6.05, 5.617], [7.992, 3.694, 12.483], [8.828, 3.955, 5.666], [6.67, 3.954, 9.016], [2.35, 8.626, 5.735], [1.227, 9.735, 6.071], [2.264, 6.452, 12.172], [10.504, 5.19, 12.091], [7.623, 1.512, 6.176], [4.576, 8.279, 10.134], [9.323, 7.994, 6.39], [3.333, 4.534, 9.219], [2.025, 3.406, 5.355], [4.542, 7.228, 8.9], [2.175, 1.933, 7.406], [2.832, 0.146, 11.06], [10.301, 0.299, 11.926], [0.574, 1.553, 9.569], [2.11, 1.475, 11.654], [5.944, 7.46, 8.082], [6.15, 8.318, 6.702], [4.247, 10.309, 11.725], [1.156, 5.81, 11.138], [9.887, 7.899, 9.477], [2.905, 0.34, 9.457], [8.635, 5.38, 7.818], [1.447, 2.0, 5.948], [7.917, 0.088, 10.815], [6.179, 2.35, 10.976], [7.492, 10.176, 12.33], [9.356, 4.1, 11.696], [0.538, 1.552, 11.204], [1.71, 0.561, 5.228], [4.175, 3.175, 9.532], [6.352, 9.069, 12.104], [3.375, 7.465, 6.186], [9.518, 6.581, 5.607], [6.813, 2.569, 12.455], [7.717, 8.217, 6.282], [4.343, 5.766, 9.528], [3.365, 7.484, 7.811], [2.111, 4.739, 6.331], [0.704, 9.623, 12.56], [8.258, 4.146, 8.793], [6.875, 0.624, 7.342], [3.033, 4.495, 7.627], [9.944, 7.774, 7.896], [7.216, 1.103, 13.016], [10.243, 2.782, 11.728], [5.924, 9.937, 6.794], [8.842, 2.826, 8.041], [10.145, 9.505, 9.741], [4.935, 7.755, 5.73], [0.576, 4.932, 6.83], [10.242, 9.147, 5.701], [0.432, 6.911, 10.187], [8.519, 9.757, 9.593], [5.734, 2.708, 9.451], [5.98, 1.523, 8.334], [8.257, 8.121, 9.75], [4.873, 8.809, 11.622], [8.973, 4.45, 10.178], [9.103, 7.325, 14.714], [1.67, 0.915, 8.558], [10.326, 1.927, 6.071], [8.086, 10.448, 8.187], [2.006, 4.776, 10.174], [4.338, 7.667, 12.666], [1.197, 8.725, 22.396], [1.245, 10.316, 13.916], [1.488, 4.666, 26.529], [10.307, 10.347, 22.107], [8.493, 6.111, 24.998], [6.85, 6.356, 20.796], [5.595, 7.95, 19.235], [7.07, 7.582, 22.38], [8.903, 8.748, 22.165], [1.572, 6.144, 22.787], [6.736, 2.275, 24.523], [8.818, 2.979, 22.023], [1.482, 2.222, 26.466], [0.04, 3.94, 21.688], [3.237, 3.518, 26.105], [8.547, 6.23, 22.932], [6.738, 3.525, 26.109], [10.535, 6.469, 20.604], [4.991, 9.916, 26.525], [3.087, 2.12, 22.439], [10.235, 7.518, 24.508], [3.003, 7.57, 22.372], [3.359, 2.806, 14.18], [4.71, 1.012, 22.727], [5.501, 4.792, 21.524], [5.01, 10.372, 21.104], [6.741, 10.245, 24.712], [8.494, 9.923, 26.523], [3.45, 5.323, 16.27], [3.241, 4.989, 24.713], [8.608, 9.162, 16.604], [3.661, 7.828, 19.176], [10.238, 10.244, 24.702], [9.603, 2.586, 18.28], [3.236, 2.268, 24.517], [0.607, 2.589, 14.718], [4.991, 0.859, 25.003], [10.241, 8.772, 26.091], [1.489, 0.856, 24.99], [10.23, 2.272, 24.511], [7.019, 3.822, 22.255], [3.308, 1.161, 20.559], [3.653, 3.895, 21.905], [8.489, 2.23, 26.475], [4.991, 6.107, 25.002], [6.189, 0.774, 19.748], [3.242, 8.77, 26.095], [6.751, 7.523, 24.516], [3.245, 7.516, 24.513], [3.243, 10.241, 24.705], [4.985, 4.668, 26.533], [1.421, 0.998, 22.82], [3.057, 6.469, 20.635], [1.491, 7.475, 26.461], [10.147, 1.546, 20.738], [1.373, 5.072, 20.69], [10.238, 7.2, 22.358], [8.501, 7.479, 26.474], [6.74, 4.995, 24.72], [6.084, 9.21, 22.135], [8.489, 0.863, 24.997], [1.49, 6.102, 24.994], [6.371, 6.137, 18.786], [4.984, 2.225, 26.479], [3.984, 9.466, 15.783], [4.996, 7.476, 26.472], [8.49, 4.673, 26.53], [10.24, 4.989, 24.709], [5.004, 6.481, 22.764], [6.746, 8.773, 26.101], [10.236, 3.519, 26.101], [1.492, 9.916, 26.516], [2.192, 3.313, 19.623], [8.448, 9.344, 13.366], [2.15, 9.62, 15.262], [4.831, 2.818, 14.767], [2.489, 0.806, 16.019], [2.03, 2.439, 15.373], [2.291, 3.678, 16.513], [8.727, 7.606, 16.487], [8.984, 7.847, 13.27], [1.047, 6.621, 17.756], [3.105, 7.028, 13.344], [1.768, 7.806, 18.399], [6.971, 0.822, 18.443], [5.122, 1.498, 15.414], [8.293, 3.235, 18.682], [7.981, 4.652, 18.3], [10.121, 0.753, 19.258], [3.569, 5.935, 14.278], [8.774, 1.062, 22.779], [10.371, 9.781, 20.017], [1.24, 0.973, 18.528], [10.061, 6.947, 17.526], [8.365, 0.255, 18.684], [5.388, 4.631, 19.583], [3.826, 9.852, 18.281], [1.701, 6.35, 16.382], [8.07, 2.968, 20.163], [3.908, 1.856, 17.887], [3.59, 8.949, 20.97], [1.23, 5.371, 18.607], [4.342, 0.213, 16.934], [1.087, 9.088, 16.272], [4.309, 6.296, 17.726], [8.292, 6.939, 12.364], [7.285, 6.932, 17.044], [2.363, 8.091, 14.102], [10.458, 8.19, 12.771], [4.971, 4.026, 15.69], [5.691, 3.116, 13.502], [6.167, 0.117, 17.345], [7.126, 2.318, 17.977], [2.67, 1.846, 19.075]]}, "run_times": ["melt and quench of 2 cells with the learned potential PET-MAD, 64 runs (186 atoms): 2,482 to 6,458 s each on 4 vCPUs (AMD EPYC, Intel Xeon).", "r²SCAN relaxation, 127 runs (186 atoms): 178 to 1,046 s each on 16 vCPUs (AMD EPYC, Intel Xeon).", "HSE06 single point, 4 runs (186 atoms): 775 to 1,343 s each on 16 vCPUs (AMD EPYC, Intel Xeon)."]}